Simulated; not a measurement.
{"material": "Ag(111) on Al-ended Ti₂AlN(0001) (211 MAX structure)", "family": "metal films on conducting carbides and nitrides", "design": {"metal": "Ag(111)", "substrate": "Ti2AlN(0001):Al"}, "interface": "Ag(111) on Al-ended Ti₂AlN(0001) (211 MAX structure)", "metal_structure": "fcc", "model": "A clean film on a clean face, at 0 K. It is strained to a common cell with at least six of its atoms to a layer, and never to a smaller one or a multiple of that, even where the two lattices match, so it usually meets the face at many different sites. The work of adhesion is the work to part them, or twice the metal's surface energy if that is less. The contact angle follows from it by the Young–Dupré equation.", "method": "r²SCAN+rVV10 with PAW at 450 eV, in the DFT code. The learned potential PET-MAD searched for the face's reconstruction and the film's placing, and DFT relaxed the lowest that it found, with the ceramic's lower half held and the film's outer layers rigid. There is no dipole correction. Each material's crystal and surface energy, and an insulator's band edges, were calculated once beforehand, and aren't among this design's timed runs.", "check_against_measurements": {"summary": "The work of adhesion was compared with published wetting, mostly read at second hand (Samsonov 1980, Xiao 1996, Nicholas 1998, Frage 2002, and others). Nearly all is of liquid drops, whose works were divided by 0.78, the median ratio of the liquids' measured tensions to the calculated surface energies. Only six pairs on these crystals were scored, too few for a verdict. Changes between Ag, Cu, Co and Ni on TiN were 0.89 J/m² off, against 1.68 for predicting none. The one change of substrate was 2.7 J/m² off, against a single doubtful angle for Co on ZrN, so the least change is supported only for a change of metal. On TiN and TiC, Ag, Cu, Co and Sn came out 0.5 to 1.2 J/m² too high. Pairs that reacted in the laboratory or were disputed were left out, though some are allowed here, such as Co on TiC. The angle was not scored, and the height is unchecked. Those six are all on the rock salt structure. Two that were found later, Cu on Mo₂C and Ag on Ti₂SnC, were missed by 0.1 and 0.2 J/m². The second was calculated to wet fully, so its value is just twice silver's surface energy. The other structures are unchecked, as are films of Sb, Bi and compounds.", "properties": {"work of adhesion": {"bar": "missed, with an error in a change of 1.30 J/m² where at most 0.45 was allowed, on 4 independent changes where 8 were needed", "least_change_taken_as_resolved": "1.5 J/m²"}}}, "known_limit": "The work to part is the strained film's, while the metal's surface energy is the unstrained one. The contact angle, the cap on the work of adhesion and any interface energy therefore mix the two, and may be biased where the strain changes the film's area by over 5%, as it does in this cell. The size of that bias wasn't calculated.", "warnings": ["This face's ending names its highest atoms, or an ionic crystal's highest cation, which needn't make up its whole outer plane."], "work_of_adhesion_J_per_m2": 2.4, "work_to_part_J_per_m2": 2.4, "work_to_part_before_sides_relax_J_per_m2": 2.5, "work_to_part_by_PET_MAD_J_per_m2": 1.88, "given_back_as_sides_relax_J_per_m2": {"film": 0.07, "ceramic": 0.03}, "contact_angle_degrees": 20, "metal_surface_energy_J_per_m2": 1.24, "ceramic_surface_energy_mean_of_both_faces_J_per_m2": 2.55, "first_layer_above_highest_ceramic_atom_angstrom": 2.24, "first_layer_to_nearest_ceramic_atom": {"Ag–Al": {"least_angstrom": 2.54, "mean_angstrom": 2.61, "film_atoms": 7, "film_atoms_near_the_least": 7, "near_means_within_angstrom": 0.35}, "Ag–Ti": {"least_angstrom": 4.44, "mean_angstrom": 4.6, "film_atoms": 7, "film_atoms_near_the_least": 7, "near_means_within_angstrom": 0.35}, "Ag–N": {"least_angstrom": 5.59, "mean_angstrom": 5.74, "film_atoms": 7, "film_atoms_near_the_least": 7, "near_means_within_angstrom": 0.35}}, "in_the_top_angstrom_of_a_cell_of_the_bare_face": "1 Al", "area_angstrom2": 53.5, "film_principal_strains": [0.0309, 0.0309], "angle_as_laid_between_film_shortest_in_plane_bond_and_face_shortest_repeat_degrees": 21.8, "k_mesh": [4, 4, 1], "crystals": ["Ti₂AlN is indexed in P63/mmc, with a = 2.971 Å, c = 13.601 Å, as DFT relaxed it. It started from the Materials Project's entry mp-4978, which PET-MAD relaxed first."], "structure_relaxed_by_PET_MAD": {"cell_angstrom": [[-1.485, 7.719, 0.0], [-5.942, -5.146, 0.0], [0.0, 0.0, 31.658]], "elements": ["Al", "Al", "Al", "Al", "Al", "Al", "Al", "Ti", "Ti", "Ti", "Ti", "Ti", "Ti", "Ti", "N", "N", "N", "N", "N", "N", "N", "Ti", "Ti", "Ti", "Ti", "Ti", "Ti", "Ti", "Al", "Al", "Al", "Al", "Al", "Al", "Al", "Ti", "Ti", "Ti", "Ti", "Ti", "Ti", "Ti", "N", "N", "N", "N", "N", "N", "N", "Ti", "Ti", "Ti", "Ti", "Ti", "Ti", "Ti", "Ag", "Ag", "Ag", "Ag", "Ag", "Ag", "Ag", "Ag", "Ag", "Ag", "Ag", "Ag", "Ag", "Ag", "Ag", "Ag", "Ag", "Ag", "Ag", "Ag", "Ag", "Ag", "Ag", "Ag", "Ag", "Ag", "Ag", "Ag"], "positions_angstrom": [[-5.99, -1.724, 16.836], [-4.525, 0.766, 16.787], [-2.933, 3.394, 16.833], [-5.821, 3.414, 16.792], [-2.97, -1.721, 16.837], [-1.476, 0.895, 16.834], [-1.521, 6.122, 16.794], [-4.464, -0.875, 14.607], [-2.978, 1.71, 14.615], [-1.487, 4.298, 14.616], [-4.438, 4.29, 14.606], [-1.498, -0.843, 14.607], [-5.935, -3.433, 14.617], [-5.942, 1.717, 14.602], [-5.944, -0.001, 13.438], [-4.456, 2.572, 13.436], [-2.968, 5.151, 13.437], [-4.454, -2.58, 13.438], [-2.979, -0.0, 13.437], [-1.486, 2.573, 13.449], [-5.944, -5.145, 13.438], [-5.946, -1.72, 12.269], [-4.457, 0.854, 12.266], [-2.968, 3.427, 12.269], [-5.943, 3.429, 12.267], [-2.972, -1.718, 12.264], [-1.487, 0.859, 12.269], [-1.487, 6.001, 12.266], [-4.456, -0.858, 10.035], [-2.971, 1.715, 10.035], [-1.485, 4.288, 10.035], [-4.456, 4.288, 10.035], [-1.485, -0.858, 10.035], [-5.942, -3.431, 10.035], [-5.942, 1.715, 10.035], [-5.944, -1.714, 7.791], [-4.458, 0.859, 7.791], [-2.973, 3.432, 7.791], [-5.944, 3.432, 7.791], [-2.973, -1.714, 7.791], [-1.487, 0.859, 7.791], [-1.487, 6.005, 7.791], [-5.944, 0.002, 6.629], [-4.459, 2.575, 6.629], [-2.973, 5.148, 6.629], [-4.459, -2.571, 6.629], [-2.973, 0.002, 6.629], [-1.488, 2.575, 6.629], [-0.002, 0.002, 6.629], [-4.458, -0.856, 5.5], [-2.973, 1.717, 5.5], [-1.487, 4.29, 5.5], [-4.458, 4.29, 5.5], [-1.487, -0.856, 5.5], [-5.944, -3.429, 5.5], [-5.944, 1.717, 5.5], [-6.694, 3.246, 19.199], [-6.091, 6.342, 19.073], [-5.698, 9.258, 19.208], [-3.978, 4.371, 19.065], [-9.267, 2.054, 19.066], [-8.918, 5.105, 19.043], [-6.951, 0.229, 19.194], [-7.653, 1.886, 21.5], [-7.231, 4.91, 21.453], [-6.775, 7.811, 21.502], [-4.914, 3.045, 21.504], [-4.464, 5.965, 21.458], [-9.934, 3.738, 21.457], [-8.115, -1.055, 21.455], [-8.71, 0.57, 23.805], [-8.285, 3.511, 23.805], [-7.861, 6.451, 23.805], [-5.951, 1.673, 23.805], [-5.526, 4.614, 23.805], [-5.102, 7.554, 23.805], [-3.192, 2.776, 23.805], [-6.588, 3.266, 26.158], [-6.163, 6.206, 26.158], [-5.739, 9.147, 26.158], [-3.829, 4.368, 26.158], [-9.346, 2.163, 26.158], [-8.922, 5.104, 26.158], [-7.012, 0.325, 26.158]]}, "structure_relaxed_by_DFT": {"cell_angstrom": [[-1.485, 7.719, 0.0], [-5.942, -5.146, 0.0], [0.0, 0.0, 31.658]], "elements": ["Al", "Al", "Al", "Al", "Al", "Al", "Al", "Ti", "Ti", "Ti", "Ti", "Ti", "Ti", "Ti", "N", "N", "N", "N", "N", "N", "N", "Ti", "Ti", "Ti", "Ti", "Ti", "Ti", "Ti", "Al", "Al", "Al", "Al", "Al", "Al", "Al", "Ti", "Ti", "Ti", "Ti", "Ti", "Ti", "Ti", "N", "N", "N", "N", "N", "N", "N", "Ti", "Ti", "Ti", "Ti", "Ti", "Ti", "Ti", "Ag", "Ag", "Ag", "Ag", "Ag", "Ag", "Ag", "Ag", "Ag", "Ag", "Ag", "Ag", "Ag", "Ag", "Ag", "Ag", "Ag", "Ag", "Ag", "Ag", "Ag", "Ag", "Ag", "Ag", "Ag", "Ag", "Ag", "Ag"], "positions_angstrom": [[-6.005, -1.726, 16.841], [-4.528, 0.742, 16.785], [-2.936, 3.384, 16.84], [-5.808, 3.427, 16.79], [-2.975, -1.722, 16.827], [-1.468, 0.898, 16.839], [-1.544, 6.128, 16.791], [-4.465, -0.881, 14.597], [-2.981, 1.707, 14.608], [-1.486, 4.297, 14.608], [-4.436, 4.288, 14.597], [-1.502, -0.846, 14.597], [-5.934, -3.44, 14.609], [-5.943, 1.713, 14.597], [-5.943, -0.002, 13.436], [-4.456, 2.572, 13.435], [-2.967, 5.152, 13.435], [-4.453, -2.583, 13.435], [-2.981, -0.001, 13.435], [-1.486, 2.572, 13.451], [-5.944, -5.147, 13.436], [-5.944, -1.718, 12.268], [-4.458, 0.857, 12.265], [-2.968, 3.43, 12.267], [-5.942, 3.43, 12.265], [-2.972, -1.716, 12.264], [-1.488, 0.861, 12.268], [-1.486, 6.004, 12.265], [-4.456, -0.858, 10.035], [-2.971, 1.715, 10.035], [-1.485, 4.288, 10.035], [-4.456, 4.288, 10.035], [-1.485, -0.858, 10.035], [-5.942, -3.431, 10.035], [-5.942, 1.715, 10.035], [-5.944, -1.714, 7.791], [-4.458, 0.859, 7.791], [-2.973, 3.432, 7.791], [-5.944, 3.432, 7.791], [-2.973, -1.714, 7.791], [-1.487, 0.859, 7.791], [-1.487, 6.005, 7.791], [-5.944, 0.002, 6.629], [-4.459, 2.575, 6.629], [-2.973, 5.148, 6.629], [-4.459, -2.571, 6.629], [-2.973, 0.002, 6.629], [-1.488, 2.575, 6.629], [-0.002, 0.002, 6.629], [-4.458, -0.856, 5.5], [-2.973, 1.717, 5.5], [-1.487, 4.29, 5.5], [-4.458, 4.29, 5.5], [-1.487, -0.856, 5.5], [-5.944, -3.429, 5.5], [-5.944, 1.717, 5.5], [-6.739, 3.228, 19.153], [-6.069, 6.391, 19.021], [-5.69, 9.294, 19.165], [-4.044, 4.377, 19.016], [-9.249, 2.005, 19.016], [-8.924, 5.1, 19.043], [-6.937, 0.194, 19.151], [-7.653, 1.876, 21.42], [-7.218, 4.911, 21.37], [-6.765, 7.811, 21.421], [-4.916, 3.048, 21.424], [-4.461, 5.964, 21.377], [-9.929, 3.728, 21.375], [-8.119, -1.055, 21.375], [-8.709, 0.573, 23.674], [-8.285, 3.513, 23.674], [-7.86, 6.454, 23.674], [-5.951, 1.676, 23.674], [-5.526, 4.616, 23.674], [-5.102, 7.556, 23.674], [-3.192, 2.778, 23.674], [-6.587, 3.268, 26.026], [-6.163, 6.209, 26.026], [-5.738, 9.149, 26.026], [-3.829, 4.371, 26.026], [-9.346, 2.166, 26.026], [-8.922, 5.106, 26.026], [-7.012, 0.328, 26.026]]}, "run_times": ["search of a film's placings with PET-MAD (84 atoms): 43 s on 16 vCPUs (AMD EPYC).", "r²SCAN+rVV10 relaxation of a slab, 5 runs (28 to 84 atoms): 24 to 360 s each on 16 vCPUs (AMD EPYC)."]}